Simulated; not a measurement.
{"formula": "Li3BiMnO6", "space_group": "C2", "property": "magnetocrystalline anisotropy and orbital moments", "method": {"name": "r²SCAN with spin–orbit coupling, in the projected form, by second variation", "program": "dft", "known_error": "On insulators with first-row d³ or high-spin d⁵ ions in our tests, it missed the measured anisotropy by up to 0.35 meV per magnetic atom. On eight of those in the DFT code, second variation missed by up to 0.13 meV, which was half of that crystal's measured value, and gave the wrong sign for one with a tiny anisotropy. r²SCAN has no unique form for spins that can tilt. On 60 random magnets with small cells, in the DFT code but with older PAW data and coarser k-meshes, the spin–orbit part in its multicollinear form, which we trust less, differed from the projected form's by a median of 21%, and had the other sign for 6. In the projected form, second variation came within 10% of self-consistent runs for 56 of the 58 of those that had both."}, "notes": ["These values belong to the calculated collinear order, which may well not be the real one, and another order would have others.", "In the calculated order, spins are opposed in all of the Mn–Mn pairs at 5.11 Å and in none at 5.12 Å. The real crystal's pattern can be another.", "Spin–orbit coupling is added to the collinear state by second variation. In r²SCAN the spin moments within atomic spheres are Mn ±2.50 μB. This calculation leaves out the U, so its moments and gap differ from the ground state's. Without spin–orbit coupling, and on a rough k-mesh, the gap is about 2.4 eV.", "With so heavy an element, second variation can be a third off a self-consistent result.", "The anisotropy is for 0 K, and includes the dipolar energy. We haven't tested the orbital moments against measurements.", "The remaining notes are on the crystal's structure and ground state.", "In our tests on oxides, the gap in r²SCAN with a U missed measured ones by 0.5 eV on average, and was about as often too wide as too narrow.", "r²SCAN+U can choose the wrong magnetic order, or give one to a crystal that really has none."], "caution": "Some of these results are doubtful; see the notes after them.", "values": {"anisotropy_constant_MJ_per_m3": 0.19, "anisotropy_energy_meV_per_magnetic_atom": 0.14, "easy_axis": "[0.30 0.02 1]", "hard_axis": "[1 −0.09 −0.06]", "direction_is_clear_of_the_known_error": false, "orbital_moments_μB": {"spins along [0.30 0.02 1]": {"Mn": -0.016}, "spins along [0.27 1 −0.09]": {"Mn": -0.015}}}, "structure": {"cell": {"a": 5.106, "b": 9.308, "c": 5.124, "beta": 103.92}, "sites": [["Li", "2a", 0, 0, 0], ["Li", "2a", 0, 0.3381, 0], ["Li", "2b", 0, 0.2228, 0.5], ["Bi", "2b", 0, 0.5559, 0.5], ["Mn", "2b", 0, 0.8799, 0.5], ["O", "4c", 0.2096, 1.0223, 0.7232], ["O", "4c", 0.2149, 0.7307, 0.7056], ["O", "4c", 0.2549, 0.8929, 0.2777]], "relaxed_in": "r²SCAN+U (U = 1.7 eV on Mn)", "starting_structure": "a calculated one from the Open Quantum Materials Database"}, "ground_state": {"method": "r²SCAN+U", "program": "dft", "energy_above_hull_meV_per_atom": 66, "magnetic_order": "antiferromagnetic"}, "notes_on_the_results": {"notes": ["The easiest direction comes out as [0.30 0.02 1]. Spins along [0.27 1 −0.09] cost 0.140 meV per magnetic atom more, and along [1 −0.09 −0.06], the hardest, 0.157. The barrier between the first two is K = 0.190 MJ/m³. In our tests on insulators semilocal functionals have missed by as much as this K, so which direction is easiest is in some doubt. The order has less symmetry than the crystal, and this is for the domain whose spins are reversed by the shortest step along [1 −1 0] and kept by that along [110].", "In meV per magnetic atom, the energy along [0.27 1 −0.09] less that along [0.30 0.02 1] is made of +0.138 from spin–orbit coupling in second variation and +0.002 from the dipolar fields between the atoms (without a sample's shape). Half the change in each element's spin–orbit energy is Li +0.000, Bi +0.063, Mn +0.071, O +0.006. That splits what two elements cause together equally between them, and would add up to the first part if second order were exact.", "Orbital moments are means over a site's atoms, projected on orthogonalised (Löwdin) atomic orbitals, in second variation, and positive where parallel to the atom's spin.", "The dipolar part is summed over the spin density of the run without spin–orbit coupling. It leaves out each atom's field on itself, taking an atom to be all the points that lie nearest to it. With touching spheres as the atoms, it would be +0.004 meV per magnetic atom, in place of +0.002.", "In its projected form, r²SCAN sees the spin density only along the direction that is being tested, so a tilt of the spins away from that direction has no exchange field.", "The finest k-mesh has 400 points, with a smearing of 0.05 eV. The directions are compared by their free energies at that smearing. The PAW data and the cutoff, of 594 eV, are the defaults of the DFT code."]}, "run_times": {"this_property": ["r²SCAN single point (22 atoms, 50 k-points, spin-polarised): 54 s on 4 vCPUs (Intel Xeon).", "NumPy and SciPy, dipolar sum over the spin density: 17 s on 4 vCPUs (Intel Xeon).", "r²SCAN single point with force-theorem magnetic anisotropy, continued from the converged state, 2 runs (22 atoms, 50 k-points, spin-polarised): 3.1 min and 13 min (400-point k-mesh for the non-self-consistent bands) on 4 vCPUs (Intel Xeon).", "Together these used 69 vCPU-minutes."]}}